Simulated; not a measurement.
{"formula": "Ag5Cu3HP4O16", "space_group": "C2/c", "property": "refractive index and optical absorption", "method": {"name": "r²SCAN by independent particles, moved to HSE06's gap, without excitons, local fields, phonons or spin–orbit coupling", "program": "dft", "known_error": "We have no test on magnets, and in our tests on 54 other crystals with direct gaps over 1.2 eV, it missed the refractive index measured below the gap by 3% on average."}, "notes": ["The onsets share the error of HSE06's gap. In our tests on nine magnetic oxides of copper, HSE06's gap was always wider than the measured one, by 1.4 eV on average.", "Coordinates of k are in the reciprocal axes of the conventional cell.", "The remaining notes are on the crystal's structure and ground state.", "r²SCAN binds monovalent Cu in oxides too weakly against divalent Cu and the metal, by about 0.1 eV for each Cu atom in our test against measurement. So it makes Cu₂O unstable against CuO and Cu, though the real one is stable.", "r²SCAN can choose the wrong magnetic order, or give one to a crystal that really has none."], "caution": "Some of these results are doubtful; see the notes after them.", "structure": {"cell": {"a": 17.762, "b": 5.163, "c": 16.51, "beta": 114.5}, "sites": [["Ag", "4e", 0, 0.2449, 0.25], ["Ag", "8f", 0.1372, 0.2194, 0.1268], ["Ag", "8f", 0.1771, 0.2472, 0.7547], ["Cu", "4c", 0.25, 0.25, 0], ["Cu", "8f", 0.1005, 0.2156, 0.4751], ["H", "4e", 0, 0.7575, 0.25], ["P", "8f", 0.0051, 0.3109, 0.6019], ["P", "8f", 0.2173, 0.2382, 0.3786], ["O", "8f", 0.0041, 0.3878, 0.1], ["O", "8f", 0.0348, 0.2233, 0.702], ["O", "8f", 0.0765, 0.2137, 0.5791], ["O", "8f", 0.0795, 0.2036, 0.9557], ["O", "8f", 0.1307, 0.2707, 0.3767], ["O", "8f", 0.2127, 0.3008, 0.2861], ["O", "8f", 0.2203, 0.074, 0.5512], ["O", "8f", 0.25, 0.4557, 0.0971]], "relaxed_in": "r²SCAN", "starting_structure": "a measured one from the Crystallography Open Database"}, "values": {"refractive_index_at_long_wavelengths": 1.87, "electronic_permittivity": 3.49, "refractive_index_at_589_nm": 1.93, "refractive_index_at_589_nm_by_polarisation": {"nearly perpendicular to the bc plane": 1.9, "along b": 1.92, "at 6° from c": 1.97}, "birefringence_at_long_wavelengths": 0.056, "birefringence_at_589_nm": 0.077, "abbe_number": 15, "onset_of_direct_absorption_at_1_per_μm_eV": 3.07, "onset_above_band_gap_eV": 0.08, "onset_of_direct_absorption_at_10_per_μm_eV": 3.3, "direct_absorption_at_589_nm_per_μm": 0, "efficiency_of_an_ideal_solar_cell_0.5_μm_thick_by_direct_absorption_percent": 3.8}, "ground_state": {"method": "r²SCAN", "program": "dft", "energy_above_hull_meV_per_atom": 7, "magnetic_order": "ferrimagnetic", "kind_of_order_is_decided_in_this_method": false}, "notes_on_the_results": {"notes": ["Every transition is moved up by 1.99 eV, which makes the least direct gap 3.04 eV, as in HSE06. The band gap in HSE06 is 2.99 eV, and without phonons nothing is absorbed between the two.", "The transition across r²SCAN's least direct gap, at a point near k = (0.33, 0.42, −0.33), is forbidden or nearly so: its Kane energy 2|p|²/m is under 0.01 eV. No transition at that point up to 3.0 eV higher has a mean Kane energy of 1 eV.", "Some polarisation reaches 1 per μm at 3.05 eV, and at 3.21 eV all of them do, a spread of 0.16 eV. The first polarisation lies at 7° from c and the last at 5° from a, 78° apart.", "Up to 10 eV, the mean ε₂, smoothed by 0.1 eV, has a peak of 2.1 at 3.7 eV.", "Sunlight (AM1.5G) offers 1.9 mA/cm² above the band gap of 2.99 eV, of which a film 500 nm thick on a mirror, with no reflection at its front, absorbs 1.5. With only the radiative loss of a perfect absorber with that gap, a film's efficiency would be 3.8%. That is as uncertain as the absorption near the edge.", "The shift exceeds the gap that it corrects, so the strength of the absorption near the edge is uncertain. Where that absorption is strong, the index is uncertain too, even at long wavelengths. In a magnet one shift for all transitions is crude, and those within an ion's own shell, which colour many such crystals, are missing.", "The remaining notes are on the crystal's structure and ground state.", "The magnetic order is undecided, since the lowest states are too close to rank with confidence.", "Without a U, the gap in r²SCAN of a compound with moments on an open d shell can be several times too narrow."]}, "run_times": {"this_property": ["HSE06 single point with band energies (58 atoms, 12 k-points, bands at 2 k-points, spin-polarised): 3.0 min on 32 vCPUs (Intel Xeon).", "r²SCAN single point with independent-particle optics (58 atoms, 80 k-points, 40-point k-mesh for the optics, 426 bands, k·p interpolation between the k-points, spin-polarised): 2.1 min on 16 vCPUs (AMD EPYC).", "r²SCAN single point with independent-particle optics (58 atoms, 80 k-points, 1 k-point for the optics, 72 empty bands, spin-polarised): 2.0 min on 16 vCPUs (AMD EPYC).", "Together these used 2.7 vCPU-hours."]}}